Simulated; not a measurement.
{"formula": "La2RhIrAs2O2", "space_group": "P-4m2", "property": "Bader charges", "method": {"name": "r²SCAN, with Bader's analysis of the density", "program": "our DFT code", "known_error": "In our tests on over 100 crystals, our DFT code's and VASP's mean charges of an element differed by 0.01 e in the median, and by about 0.3 e at most, in perchlorates, where our DFT code's match a calculation with all the electrons."}, "notes": ["A Bader charge is not an oxidation state: in a salt it's usually smaller, and in an alloy it also counts how the atoms share the space.", "Our own script averages the atoms' charges, and gives any maximum of the density on a bond between two like atoms of a non-metal or metalloid to those atoms.", "Electrons between the atoms, as in an electride, count as an atom's unless the density has a maximum there.", "The values leave out spin–orbit coupling."], "structure": {"cell": {"a": 4.091, "c": 8.684}, "sites": [["La", "2g", 0, 0.5, 0.36], ["Rh", "1a", 0, 0, 0], ["Ir", "1b", 0.5, 0.5, 0], ["As", "2g", 0, 0.5, 0.8435], ["O", "1c", 0.5, 0.5, 0.5], ["O", "1d", 0, 0, 0.5]], "relaxed_in": "r²SCAN", "starting_structure": "a calculated one from the Open Quantum Materials Database"}, "values": {"mean_charges_e": {"La": 1.99, "Rh": -0.23, "Ir": -0.54, "As": -0.26, "O": -1.35}, "mean_basin_volumes_Å3": {"La": 19.3, "Rh": 17.8, "Ir": 20.8, "As": 20.8, "O": 13.3}}, "ground_state": {"method": "r²SCAN", "program": "our DFT code", "energy_above_hull_meV_per_atom": 0, "magnetic_order": "none"}, "run_times": {"this_property": ["Our DFT code, r²SCAN single point with Bader charges (8 atoms, 576 k-points): 41 s on 4 vCPUs (AMD EPYC)."]}}